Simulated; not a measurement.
{"material": "amorphous Al₆₇Si₁₆Ba₁₂Sr₅ oxide", "nominal_atomic_percent": {"Al": 26.85, "Ba": 4.81, "O": 59.92, "Si": 6.41, "Sr": 2.0}, "how_its_cells_were_made": "The learned potential PET-MAD-S 1.6 cooled 6 melts of about 98 atoms (starting temperature 3100 to 3700 K) at 69 to 81 K/ps, with its pressure corrected to DFT's, to 45% of their starting temperature, and then to 300 K in a few ps. VASP, in r²SCAN+rVV10 without spin, then relaxed each glass's atoms and volume at 0 K. Springs kept the hot anions from pairing. So fast a quench leaves more disorder than a real glass has, and the composition may really crystallise or unmix.", "cell": "Number 6 of 6. One cell's values scatter about the glass's.", "atoms_in_the_cell": {"Al": 26, "Ba": 4, "O": 59, "Si": 7, "Sr": 2}, "structure": {"method": "A learned potential's quench, last relaxed in r²SCAN+rVV10 by our DFT code.", "cubic_cell_side_angstrom": 10.8, "positions_angstrom": {"Al": [[1.32, 8.73, 8.56], [3.84, 8.75, 1.26], [9.4, 2.43, 8.66], [9.5, 10.38, 7.44], [1.68, 2.52, 9.61], [8.44, 2.94, 3.26], [4.98, 1.02, 6.35], [1.32, 9.45, 5.9], [2.04, 10.29, 10.75], [3.81, 8.91, 6.57], [7.59, 4.87, 8.39], [3.85, 3.52, 0.15], [0.64, 1.85, 6.4], [9.85, 5.75, 2.48], [5.11, 0.69, 1.1], [8.05, 0.27, 1.82], [7.78, 2.94, 6.12], [4.94, 6.12, 7.57], [4.53, 10.14, 3.92], [9.65, 9.4, 10.35], [7.31, 0.18, 9.79], [6.15, 2.17, 8.55], [7.52, 0.21, 4.91], [1.41, 7.1, 0.21], [3.93, 10.73, 9.06], [0.53, 3.86, 4.09]], "Ba": [[0.48, 5.26, 7.64], [0.01, 10.53, 3.16], [7.54, 7.59, 5.81], [7.07, 7.96, 2.02]], "O": [[6.33, 3.84, 9.0], [2.06, 8.61, 1.01], [2.22, 8.32, 6.99], [4.21, 10.46, 7.3], [8.64, 3.64, 7.54], [8.92, 7.81, 10.5], [4.02, 1.98, 5.22], [1.01, 0.37, 5.56], [0.48, 9.77, 9.96], [8.47, 1.93, 1.87], [5.0, 2.24, 0.32], [0.73, 2.46, 2.91], [4.91, 4.89, 0.45], [2.14, 3.01, 0.57], [6.67, 1.76, 6.84], [8.61, 10.06, 9.02], [1.74, 0.57, 1.43], [0.9, 7.2, 9.35], [9.68, 4.18, 3.26], [1.92, 2.72, 7.41], [2.84, 9.33, 9.29], [8.89, 5.32, 9.54], [4.46, 8.67, 2.9], [7.92, 1.82, 9.46], [6.2, 6.34, 3.87], [6.71, 6.15, 7.69], [9.28, 10.14, 1.04], [0.1, 9.36, 7.35], [4.48, 2.19, 7.78], [7.03, 4.36, 5.47], [5.05, 0.51, 2.78], [0.69, 8.42, 4.58], [4.24, 6.43, 9.1], [0.62, 5.85, 3.72], [4.02, 10.3, 0.38], [10.72, 6.23, 0.86], [4.75, 7.45, 6.38], [3.9, 4.74, 6.98], [3.22, 9.55, 5.01], [6.98, 3.86, 2.95], [3.07, 3.71, 9.3], [9.38, 7.23, 3.42], [6.75, 10.78, 0.67], [8.42, 5.72, 1.29], [8.19, 1.92, 4.71], [2.27, 4.01, 4.56], [0.02, 3.0, 9.45], [10.02, 6.62, 5.95], [2.73, 6.04, 0.5], [5.72, 0.47, 9.14], [5.79, 10.6, 5.19], [8.43, 10.13, 6.11], [10.07, 1.27, 7.51], [2.5, 0.96, 9.61], [3.32, 2.51, 2.7], [4.9, 7.56, 0.55], [7.92, 10.28, 3.37], [10.72, 3.21, 5.6], [4.69, 4.31, 4.07]], "Si": [[10.6, 7.06, 4.53], [3.41, 3.39, 7.7], [3.57, 3.12, 4.2], [9.26, 6.28, 10.79], [4.22, 6.25, 10.68], [1.94, 2.11, 1.93], [6.26, 4.74, 4.09]], "Sr": [[3.58, 6.62, 4.22], [7.1, 3.65, 0.55]]}}, "density": {"method": "The volume that VASP's r²SCAN+rVV10 gave after the learned potential's quench.", "known_error": "It was 4% from the measured density (root mean square) in 45 oxide glasses and dense films.", "g_per_cm3": 3.38}, "thermal_conductivity": {"method": "Calculated by the harmonic theory of Allen and Feldman, in r²SCAN+rVV10 without spin, by our plane-wave PAW DFT code. That relaxed the cell's atoms again at its volume, to 0.003 eV/Å, and found its force constants by perturbation theory, at 500 eV and Γ. They were interpolated to 4×4×4 wavevectors, with the long-ranged forces of the Born charges. A mode's diffusivity sums its couplings to the others by the heat flux, and we gave that sum's delta function a Gaussian's standard deviation of 1.4 meV, which is four spacings of the lower half of the modes. The modes have Bose–Einstein statistics, and the structure is frozen at every temperature. Anharmonicity, the long free paths of sound waves, any electrons' heat and a film's interfaces are left out.", "known_error": "It usually reads low, and it failed its check on films. For about 55 bulk oxide glasses at room temperature, it gave a median 0.8 of the measured value, and 0.65 to 1.1 for eight in ten. About a quarter of those were measured as diffusivities, which we multiplied by our own heat capacities. For 19 oxide and nitride films the median was 0.8 too, but that range was 0.5 to 1.6, and it predicted the changes between one laboratory's films no better than assuming none. In–Zn and In–Ga–Zn oxides read 0.45 to 0.75, and no oxide of Hf or Zr could be checked. Other temperatures are nearly unchecked, and the cold values can be much lower still, as Si₃N₄'s was at 100 K.", "at_300_k_w_per_m_k": 0.977, "along_x_y_and_z_at_300_k_w_per_m_k": [0.957, 0.849, 1.13], "by_temperature_w_per_m_k": {"100 K": 0.428, "150 K": 0.637, "200 K": 0.788, "250 K": 0.897, "300 K": 0.977, "400 K": 1.08, "500 K": 1.14, "600 K": 1.18}}, "dielectric_response": {"method": "Perturbation theory in r²SCAN+rVV10 by our DFT code, on a shifted 2×2×2 mesh, with the ions' part from the harmonic modes at Γ. One soft mode can dominate that part in a cell.", "known_error": "These weren't themselves checked against measurements. In 356 oxide cells both constants were a median 2% above those of a method in VASP, whose static constant erred by about 25% against measured oxides. That one was 1.6 to 1.8 times too high for five of nine films with much La or Zr, and only 0.4 to 0.6 of the four highest measured constants, those of Nb₂O₅, SrTa₂O₆, LaLuO₃ and a bismuth borate.", "electronic_dielectric_constant": 2.72, "static_dielectric_constant": 8.0, "mean_born_charges_e": {"Al": 2.68, "Ba": 2.64, "O": -1.81, "Si": 3.08, "Sr": 2.49}}, "run_times": ["r²SCAN+rVV10 relaxation, perturbation theory with a field and Allen–Feldman sums in our DFT code (98 atoms): 419 s on 16 vCPUs (AMD EPYC)."]}